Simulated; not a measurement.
{"material": "amorphous Ta₉₅Hf₅ oxide", "family": "amorphous high-κ oxides", "design": {"base": "Ta", "second": "Hf", "second_percent": 5, "third": null, "third_percent": 0, "fourth": null, "fourth_percent": 0, "nitrogen": 0}, "nominal_atomic_percent": {"Hf": 1.44, "O": 71.22, "Ta": 27.34}, "method": "One cell of this glass, which learned potentials quenched from the melt and DFT then relaxed. One cell's values scatter about the glass's. Springs kept the hot anions from pairing. So fast a quench leaves more disorder than a real glass has, and the composition may really crystallise or unmix. VASP then calculated the cells in r²SCAN+rVV10 at one k-point, without spin. A cell counts as relaxed if no force is over 0.15 eV/Å. A learned potential proposes how the ions follow a strain or a field, and directions in which it slides are pinned. That can leave one cell's modulus a fifth too high. The moduli are Voigt's averages, an upper bound. Neighbours are counted within 1.32 times the cation's usual distance to its three nearest anions, and their means are over the cations. The mean bond length averages each kind of bond's median. The formation energy is from the elements' crystals and molecules, whose runs had their own cutoff and k-meshes, with no correction. The electrons' responses are plain r²SCAN's. The spectrum is of independent electrons on a finer mesh, with the empty bands raised by HSE06's shift. Tauc's line is fitted where α is 30,000 to 200,000 per cm, and no gap is given where it ends well below the cells' lowest transitions. The index is at 633 nm, from ε∞ in a finite field, with that spectrum's dispersion.", "check_against_measurements": {"summary": "Against measurements on dense films and bulk glasses of oxides and oxynitrides, this method's mean error, and its root-mean-square error in a change, were: density 1% low and 5% (45 cases); Young's modulus 18% low and 21% (29 cases); index 1% high and 3% (34 cases); dielectric constant κ 3% low and 37% (76 cases); Tauc gap 13% low and 23% (31 cases, and 1 with no value). Over amorphous materials of all sorts, they were 1% high and 2% for 50 bond lengths, and 1% high and 13% for 53 coordination numbers. No formation energy or thermal conductivity was compared.", "properties": {"density": {"bar": "met", "least_change_taken_as_resolved": "12%"}, "Young's modulus": {"bar": "missed, with an error in a change of 21% (23% among films), against a bar of 11% and 64% for predicting no change", "least_change_taken_as_resolved": "26%"}, "refractive index": {"bar": "missed, with an error in a change of 4.1% among films, against a bar of 3.5% and 19% for predicting no change", "least_change_taken_as_resolved": "7%"}, "dielectric constant κ": {"bar": "missed, with an error in a change of 37% (45% among films), against a bar of 15% and 90% for predicting no change", "least_change_taken_as_resolved": "57%"}, "Tauc gap": {"bar": "missed, with an error in a change of 23%, against a bar of 9% and 39% for predicting no change", "least_change_taken_as_resolved": "26%"}, "mean bond length": {"bar": "missed, with an error in a change of 2.7% among films, against a bar of 2% and 22% for predicting no change", "least_change_taken_as_resolved": "4%"}, "mean coordination number": {"bar": "missed, with an error in a change of 13% (15% among films), against a bar of 10% and 69% for predicting no change", "least_change_taken_as_resolved": "17%"}}}, "atoms_in_the_cell": {"Hf": 1, "O": 72, "Ta": 28}, "density_g_per_cm3": 7.667, "youngs_modulus_gpa": 93.167, "mean_coordination": 5.759, "mean_bond_length_angstrom": 1.976, "formation_energy_ev_per_atom": -3.031, "static_dielectric_constant": 19.813, "refractive_index": 2.125, "tauc_gap_ev": 4.49, "bulk_modulus_gpa": 69.314, "shear_modulus_gpa": 36.508, "electronic_dielectric_constant": 4.322, "hse06_gap_between_levels_at_gamma_ev": 4.373, "failures": [], "structure_from_the_learned_potential": {"cubic_cell_side_angstrom": 11.251, "positions_angstrom": {"Hf": [[3.058, 4.564, 2.802]], "O": [[8.665, 6.821, 0.045], [5.433, 11.223, 10.937], [2.481, 2.189, 9.589], [5.386, 0.227, 7.638], [7.4, 5.712, 4.056], [6.224, 7.577, 2.164], [8.35, 9.36, 9.006], [2.899, 8.588, 8.763], [8.949, 6.84, 6.02], [3.965, 6.668, 2.491], [6.155, 1.263, 2.525], [10.423, 8.855, 7.105], [5.88, 9.892, 2.029], [0.048, 1.521, 8.314], [1.953, 4.714, 1.12], [4.414, 9.324, 6.448], [7.481, 1.96, 7.719], [5.455, 9.16, 9.317], [0.571, 2.689, 4.13], [2.481, 10.8, 10.726], [11.053, 7.17, 4.428], [0.469, 0.916, 11.204], [4.655, 8.859, 4.032], [2.7, 6.149, 10.172], [8.269, 10.725, 2.83], [9.402, 7.944, 2.576], [4.188, 4.198, 10.666], [5.352, 2.397, 8.874], [0.856, 7.764, 10.363], [1.764, 5.486, 3.91], [3.068, 10.95, 4.597], [9.759, 4.957, 3.596], [2.055, 8.579, 3.366], [7.768, 9.336, 0.372], [2.734, 4.808, 6.404], [8.904, 2.065, 3.985], [6.394, 1.997, 5.233], [9.524, 0.105, 6.658], [3.056, 7.176, 5.558], [10.801, 9.813, 4.225], [0.479, 10.168, 8.867], [4.681, 5.033, 4.307], [1.514, 9.401, 6.278], [7.158, 5.171, 1.563], [4.936, 4.439, 1.819], [10.872, 5.172, 10.536], [3.162, 2.75, 3.571], [7.714, 0.579, 10.076], [4.541, 6.473, 8.024], [3.685, 1.669, 0.894], [6.168, 2.651, 11.2], [5.345, 4.04, 6.804], [1.097, 6.902, 7.354], [7.249, 8.879, 6.893], [0.815, 0.698, 5.714], [6.678, 10.7, 4.896], [0.548, 6.971, 1.615], [9.566, 3.0, 6.36], [5.739, 7.009, 5.639], [9.226, 2.587, 9.384], [2.748, 0.038, 8.159], [1.584, 0.766, 2.75], [7.634, 8.325, 4.174], [7.629, 4.377, 10.139], [0.353, 9.721, 1.515], [11.155, 4.713, 5.821], [10.181, 7.23, 8.902], [5.609, 6.335, 10.598], [7.895, 6.495, 8.521], [3.653, 1.861, 6.04], [4.04, 8.256, 0.221], [3.461, 10.334, 1.843]], "Ta": [[10.257, 3.433, 4.6], [4.375, 8.458, 2.032], [2.929, 9.042, 5.047], [1.098, 6.01, 0.061], [6.197, 8.855, 5.373], [6.053, 4.686, 0.136], [5.302, 2.092, 6.78], [4.114, 2.437, 10.389], [0.215, 8.319, 2.878], [7.355, 2.394, 9.595], [1.304, 0.564, 9.437], [4.097, 7.243, 9.706], [11.066, 10.373, 5.94], [1.343, 5.871, 5.719], [5.889, 5.775, 2.952], [4.169, 10.134, 8.13], [2.213, 1.395, 4.479], [9.539, 1.739, 7.649], [4.486, 5.651, 6.265], [9.091, 5.857, 9.948], [7.059, 10.062, 10.08], [4.919, 0.298, 1.404], [1.522, 11.11, 1.106], [7.756, 9.069, 2.266], [7.343, 0.959, 3.955], [9.074, 6.672, 4.187], [0.705, 8.275, 8.588], [8.75, 7.922, 7.639]]}}, "structure_relaxed_by_dft": {"cubic_cell_side_angstrom": 11.148, "positions_angstrom": {"Hf": [[3.023, 4.484, 2.759]], "O": [[8.347, 7.219, 0.379], [5.232, 0.279, 10.683], [2.532, 2.213, 9.444], [5.714, 10.983, 8.08], [7.488, 5.394, 4.234], [6.06, 7.433, 2.155], [8.177, 9.471, 8.651], [2.838, 8.457, 8.66], [8.92, 6.737, 6.032], [3.905, 6.505, 2.679], [6.062, 1.107, 2.498], [10.293, 8.732, 7.029], [5.668, 9.637, 1.693], [0.023, 1.623, 8.228], [1.915, 4.652, 1.085], [4.444, 9.251, 6.366], [7.421, 1.962, 7.589], [5.25, 8.913, 9.448], [0.626, 2.684, 4.098], [2.343, 10.639, 10.553], [11.027, 7.125, 4.454], [0.496, 1.05, 11.053], [4.649, 8.914, 3.96], [2.646, 5.973, 9.943], [8.047, 10.357, 2.622], [9.421, 7.867, 2.574], [4.18, 4.049, 10.761], [5.388, 2.425, 8.759], [0.898, 7.778, 10.291], [1.725, 5.334, 3.921], [3.05, 10.856, 4.604], [9.805, 4.961, 3.324], [2.153, 8.505, 3.297], [7.493, 9.544, 0.103], [2.644, 4.749, 6.415], [8.926, 1.931, 3.634], [6.517, 1.861, 5.093], [9.424, 0.12, 6.61], [2.983, 7.09, 5.545], [10.835, 9.782, 4.282], [0.483, 10.202, 8.519], [4.559, 4.731, 4.371], [1.562, 9.27, 6.327], [7.139, 5.203, 1.754], [4.976, 4.348, 2.009], [10.608, 5.339, 10.653], [3.203, 2.65, 3.495], [7.757, 0.779, 9.947], [4.596, 6.444, 7.896], [3.492, 1.566, 0.902], [6.217, 2.676, 0.0], [5.464, 4.094, 6.681], [0.952, 6.784, 7.36], [6.921, 8.36, 6.848], [0.888, 0.751, 5.812], [6.899, 10.49, 4.953], [0.732, 7.002, 1.642], [9.336, 2.918, 6.01], [5.56, 6.81, 5.094], [9.139, 2.94, 9.056], [2.862, 0.1, 8.068], [1.527, 0.73, 2.815], [7.594, 8.058, 4.032], [7.681, 4.493, 10.337], [0.305, 9.717, 1.515], [10.903, 4.67, 5.701], [9.976, 7.393, 9.053], [5.553, 6.225, 10.577], [7.802, 6.45, 8.638], [3.817, 1.835, 6.01], [3.67, 7.926, 0.308], [3.314, 10.221, 1.785]], "Ta": [[10.138, 3.395, 4.325], [4.139, 8.288, 2.062], [2.919, 8.989, 5.021], [1.134, 6.02, 0.063], [6.208, 8.732, 5.189], [6.013, 4.626, 0.358], [5.488, 2.25, 6.65], [4.151, 2.299, 10.324], [0.19, 8.327, 2.871], [7.35, 2.545, 9.498], [1.322, 0.662, 9.303], [4.108, 7.096, 9.643], [11.025, 10.321, 6.04], [1.204, 5.804, 5.665], [5.876, 5.685, 3.254], [4.098, 9.911, 8.107], [2.243, 1.418, 4.505], [9.444, 1.84, 7.458], [4.327, 5.634, 6.156], [8.885, 6.118, 10.2], [6.825, 10.257, 9.6], [4.822, 0.216, 1.358], [1.497, 11.101, 1.106], [7.609, 8.703, 1.778], [7.426, 0.761, 3.76], [9.03, 6.575, 4.174], [0.699, 8.252, 8.5], [8.625, 7.831, 7.6]]}}, "run_times": ["melt and quench on the learned potential PET-MAD-S 1.6 (with VASP's single points, to correct its pressure), 6 runs (97 to 101 atoms): 2,884 to 8,196 s each on 4 vCPUs (AMD EPYC, Intel Xeon).", "r²SCAN+rVV10 relaxation in VASP, 6 runs (97 to 101 atoms): 329 to 1,320 s each on 16 vCPUs (AMD EPYC, Intel Xeon).", "r²SCAN response to a field in VASP, 4 runs (97 to 101 atoms): 1,518 to 3,167 s each on 16 vCPUs (AMD EPYC).", "r²SCAN+rVV10 force constants in VASP, 4 runs (97 to 101 atoms): 563 to 844 s each on 16 vCPUs (AMD EPYC).", "r²SCAN+rVV10 elastic constants in VASP, 6 runs (97 to 101 atoms): 601 to 1,693 s each on 16 vCPUs (AMD EPYC).", "HSE06 levels in VASP, 4 runs (97 to 101 atoms): 226 to 315 s each on 16 vCPUs (AMD EPYC).", "r²SCAN optical spectrum in VASP, 4 runs (97 to 101 atoms): 556 to 889 s each on 16 vCPUs (AMD EPYC)."]}